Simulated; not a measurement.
{"formula": "Y2Al3Si2", "space_group": "C2/m", "property": "phonon spectrum", "method": {"name": "harmonic phonons by finite displacements in r²SCAN", "program": "The DFT code for the forces and phonopy 4.13 for the interpolation, with our own scripts for the force constants and sums", "known_error": "In our tests on crystals that r²SCAN makes metals without moments, the entropy at 298 K was typically 2% from the measured one and at worst 13% too low (13 crystals), the highest optical frequency at Γ, without any longitudinal shift, typically 4% and at worst 14% (14), and the zone's boundary wasn't tested."}, "notes": ["The force constants are from frozen waves at 14 distinct wavevectors, on a superlattice that is at least 13 Å across.", "The electrons are smeared by 0.15 eV, which weakens any anomaly that comes from the Fermi surface.", "The sums over the modes are given whether or not the crystal survives to each temperature, and leave out anharmonicity, thermal expansion and the electrons' part.", "The k-points can move a metal's low modes far: in our tests a denser mesh raised one by half in one metal, and made a large imaginary one real in another.", "An instability that the Fermi surface causes between the calculated wavevectors could be missed, as could a weak one to a uniform strain.", "The Debye temperature is that of a Debye spectrum with the same mean frequency, and can lie far from the usual one, which rests on the sound waves.", "The dispersion's lines are in the reciprocal axes of the conventional cell, and run from Γ up to the wave that doubles the primitive cell. A point with * is interpolated, which is least sure for the lowest branches, and can make a real mode imaginary.", "Wavevectors q are in the reciprocal axes of the conventional cell."], "values": {"has_imaginary_modes": false, "highest_frequency_cm-1": 405, "optical_frequencies_at_gamma_cm-1": [135, 145, 170, 171, 193, 197, 200, 224, 229, 229, 263, 272, 284, 292, 318, 326, 340, 399], "frequencies_at_zone_boundary_cm-1": {"q = (0, 0, 1/2)": [90, 97, 115, 115, 135, 135, 162, 180, 198, 200, 222, 232, 236, 245, 265, 288, 299, 317, 325, 337, 396], "q = (1/2, 1/2, 0)": [99, 125, 149, 156, 159, 170, 170, 174, 192, 203, 208, 216, 256, 262, 264, 294, 300, 313, 323, 338, 402], "q = (1, 0, 0)": [108, 121, 129, 143, 143, 161, 176, 185, 188, 213, 222, 224, 227, 242, 272, 274, 291, 317, 322, 332, 402], "q = (1/2, 1/2, 1/2)": [111, 124, 137, 145, 147, 167, 171, 181, 182, 196, 204, 232, 252, 258, 284, 286, 303, 318, 326, 331, 399], "q = (1, 0, 1/2)": [119, 127, 138, 144, 152, 155, 175, 178, 185, 190, 216, 219, 237, 256, 271, 276, 280, 311, 319, 350, 403]}, "dispersion_cm-1": {"(ζ, 0, 0)": {"ζ = 0": [0, 0, 0, 135, 145, 170, 171, 193, 197, 200, 224, 229, 229, 263, 272, 284, 292, 318, 326, 340, 399], "ζ = 1/4*": [35, 35, 57, 140, 146, 169, 169, 192, 196, 197, 223, 224, 236, 259, 274, 285, 291, 317, 325, 339, 398], "ζ = 1/2": [67, 70, 106, 145, 151, 166, 168, 190, 191, 193, 222, 223, 241, 252, 275, 286, 288, 317, 323, 337, 398], "ζ = 3/4*": [94, 101, 134, 138, 156, 160, 173, 186, 187, 199, 222, 223, 240, 242, 273, 279, 290, 317, 322, 334, 400], "ζ = 1": [108, 121, 129, 143, 143, 161, 176, 185, 188, 213, 222, 224, 227, 242, 272, 274, 291, 317, 322, 332, 402]}, "(0, ζ, 0)": {"ζ = 0": [0, 0, 0, 135, 145, 170, 171, 193, 197, 200, 224, 229, 229, 263, 272, 284, 292, 318, 326, 340, 399], "ζ = 1/4*": [77, 94, 120, 136, 139, 158, 170, 178, 193, 210, 221, 226, 246, 251, 270, 284, 292, 321, 322, 341, 399], "ζ = 1/2": [100, 129, 149, 154, 163, 166, 169, 172, 195, 201, 204, 220, 254, 263, 265, 294, 299, 316, 317, 339, 403], "ζ = 3/4*": [117, 126, 126, 140, 160, 171, 179, 182, 186, 186, 216, 239, 249, 260, 265, 279, 284, 320, 324, 332, 404], "ζ = 1": [108, 121, 129, 143, 143, 161, 176, 185, 188, 213, 222, 224, 227, 242, 272, 274, 291, 317, 322, 332, 402]}, "(0, 0, ζ)": {"ζ = 0": [0, 0, 0, 135, 145, 170, 171, 193, 197, 200, 224, 229, 229, 263, 272, 284, 292, 318, 326, 340, 399], "ζ = 1/8*": [26, 31, 41, 131, 148, 166, 169, 193, 197, 197, 223, 224, 237, 259, 271, 286, 293, 317, 326, 340, 399], "ζ = 1/4*": [52, 60, 78, 122, 153, 155, 165, 189, 194, 199, 222, 227, 244, 250, 268, 288, 295, 317, 325, 339, 398], "ζ = 3/8*": [74, 89, 110, 111, 138, 151, 162, 182, 196, 200, 221, 233, 238, 246, 266, 288, 298, 317, 325, 337, 397], "ζ = 1/2": [90, 97, 115, 115, 135, 135, 162, 180, 198, 200, 222, 232, 236, 245, 265, 288, 299, 317, 325, 337, 396]}}, "density_of_states": {"bin_width_cm-1": 25, "percent_of_modes": [0, 0, 1, 2, 7, 10, 13, 13, 7, 8, 9, 9, 9, 7, 0, 2, 2]}, "mean_frequency_cm-1": 224, "mean_frequency_by_element_cm-1": {"Y": 162, "Al": 224, "Si": 285}, "debye_temperature_of_the_mean_frequency_K": 429, "widest_gap_cm-1": 46, "branch_groups": [{"branches": 20, "range_cm-1": [0, 350], "kinetic_energy_percent": {"Al": 45, "Y": 30, "Si": 25}}, {"branches": 1, "range_cm-1": [396, 405], "kinetic_energy_percent": {"Si": 94}}], "zero_point_energy_meV_per_atom": 41.6, "vibrational_free_energy_meV_per_atom": {"50 K": 41, "100 K": 40, "200 K": 27, "298 K": 4, "600 K": -106, "1000 K": -311}, "vibrational_entropy_J_per_K_mol_atoms": {"50 K": 1.2, "100 K": 6.4, "200 K": 17.6, "298 K": 26.2, "600 K": 42.6, "1000 K": 55.2}, "isochoric_heat_capacity_J_per_K_mol_atoms": {"50 K": 3.6, "100 K": 11.9, "200 K": 19.9, "298 K": 22.4, "600 K": 24.3, "1000 K": 24.7}, "isochoric_specific_heat_at_298_K_J_per_g_K": 0.499, "mean_on_site_force_constant_N_per_m": {"Y": 151, "Al": 87, "Si": 144}, "rms_displacement_along_one_axis_at_298_K_Å": {"Y": 0.067, "Al": 0.091, "Si": 0.074}, "rms_displacement_along_one_axis_at_0_K_Å": {"Y": 0.036, "Al": 0.056, "Si": 0.049}, "rms_displacement_by_axis_at_298_K_Å": {"Y": {"a": 0.062, "b": 0.067, "c": 0.071}, "Al": {"a": 0.105, "b": 0.083, "c": 0.087}, "Si": {"a": 0.073, "b": 0.074, "c": 0.077}}}, "structure": {"cell": {"a": 10.169, "b": 4.04, "c": 6.61, "beta": 101.09}, "sites": [["Y", "4i", 0.3797, 0, 0.6778], ["Al", "2a", 0, 0, 0], ["Al", "4i", 0.3066, 0, 0.1317], ["Si", "4i", 0.092, 0, 0.6414]], "relaxed_in": "r²SCAN", "starting_structure": "a measured one from the Crystallography Open Database"}, "ground_state": {"method": "r²SCAN", "program": "dft", "energy_above_hull_meV_per_atom": 0, "magnetic_order": "none"}, "notes_on_the_results": {"notes": ["The zone's boundary is listed only where a wave doubles the cell. The softest mode there has 73% of its kinetic energy on Y and 20% on Si, and moves the atoms mostly along a."]}, "run_times": {"this_property": ["r²SCAN single point, 135 runs: from 10 s (7 atoms, 768 k-points) to 1.7 min (28 atoms, 192 k-points) on 16 vCPUs (AMD EPYC), summing to 2.0 h.", "phonopy, phonon spectrum and thermal properties from given force constants (7 atoms): 2 s on 4 vCPUs (AMD EPYC).", "phonopy, phonon density of states from given force constants (7 atoms): 2 s on 4 vCPUs (AMD EPYC).", "phonopy, phonon dispersion from given force constants (7 atoms): 2 s on 4 vCPUs (AMD EPYC).", "Together these used 32 vCPU-hours."]}}